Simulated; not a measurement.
{"formula": "SbTe2Se6", "space_group": "C2/m", "property": "relaxed structure and formation energy", "method": {"name": "r²SCAN+rVV10", "program": "dft", "known_error": "On layered crystals in our tests, it missed measured formation enthalpies by 0.08 eV per atom and volumes by 1.9% on average. Its competing phases and elements may have used any of our builds. Put on one zero, their energies agreed within 0.13 meV per atom in nine of ten, but about one magnetic run in fifty ended in another state."}, "notes": ["A learned potential took the relaxation's first steps, and DFT finished it. No distortion of lower symmetry was looked for, except any that an order of spins or orbitals brings, so the crystal may be unstable against one.", "The values with spin–orbit coupling rest on a further run, with no atom moved. All the others leave it out.", "The hull is built from a list of measured and predicted phases of these elements, in the same method. Most of those were relaxed by a learned potential and then loosely by DFT, which in a few left the potential's cell as it was.", "The states at the Fermi level are averaged over about 0.1 eV.", "A label such as Se1 counts that element's sites, in the structure's order.", "The formation energy is relative to rhombohedral Sb, trigonal Te and trigonal Se.", "Our list of phases has no other structure of this formula, so none was compared."], "structure": {"cell": {"a": 16.924, "b": 3.878, "c": 7.674, "beta": 102.02}, "sites": [["Sb", "2a", 0, 0, 0], ["Te", "4i", 0.3335, 0, 0.6676], ["Se", "4i", 0.1696, 0, 0.0714], ["Se", "4i", 0.1643, 0, 0.598], ["Se", "4i", 0.496, 0, 0.2605]], "relaxed_in": "r²SCAN+rVV10", "before_relaxation": {"source": "a calculated one from the Alexandria database", "space_group": "C2/m", "cell": {"a": 17.535, "b": 3.931, "c": 8.035, "beta": 104.72}, "sites": [["Sb", "2a", 0, 0, 0], ["Te", "4i", 0.3335, 0, 0.668], ["Se", "4i", 0.1667, 0, 0.0805], ["Se", "4i", 0.1672, 0, 0.5876], ["Se", "4i", 0.4987, 0, 0.2508]]}}, "values": {"formation_energy_eV_per_atom": -0.055, "energy_above_hull_meV_per_atom": 35, "cohesive_energy_eV_per_atom": 2.72, "band_gap_eV": 0.0, "states_at_fermi_level_per_eV_per_atom": 0.29, "unenhanced_sommerfeld_coefficient_mJ_per_K2_per_mol_of_atoms": 0.69, "density_g_per_cm3": 5.74, "volume_Å3_per_atom": 27.37, "magnetic_order": "none", "formation_energy_with_spin_orbit_eV_per_atom": -0.045, "band_gap_with_spin_orbit_eV": 0.0, "states_at_fermi_level_with_spin_orbit_per_eV_per_atom": 0.3, "dimensions_of_bonding": 2, "is_polar": false, "nearest_neighbours_Å": {"Sb–Se": 2.8, "Te–Se": 2.8}, "neighbours": {"Sb": "6 Se (4 at 2.80 and 2 at 2.81 Å) [SbSe₆ octahedron]", "Te": "6 Se (3 at 2.80 and 3 at 2.82 Å) [TeSe₆ octahedron]", "Se1": "2 Te at 2.80 Å and 1 Sb at 2.81 Å", "Se2": "3 Te (1 at 2.80 and 2 at 2.82 Å)", "Se3": "2 Sb at 2.80 Å and 1 Te at 2.82 Å"}, "shortest_distances_of_other_pairs_Å": {"Sb–Sb": 3.88}, "lowest_mixture_of_other_formulas": [{"formula": "TeSe2", "space_group": "C2", "share_of_atoms": 0.667, "formation_energy_eV_per_atom": -0.014, "structure_is_from": "the Materials Project"}, {"formula": "SbSe2", "space_group": "C2/m", "share_of_atoms": 0.333, "formation_energy_eV_per_atom": -0.242, "structure_is_by_analogy": true}], "energy_above_that_mixture_meV_per_atom": 35}, "notes_on_the_results": {"notes": ["Through its 6 Se, Sb shares edges with 2 Sb and 4 Te. Through its 6 Se, Te shares edges with 2 Sb and 4 Te.", "The strongest bonds, judged by their lengths, form layers, and the shortest contact between those is Se–Se at 3.62 Å.", "No moments survive from a start with parallel spins."]}, "run_times": {"relaxation_and_ground_state": ["The learned potential PET-MAD, first guess at the structure, which DFT may not use (9 atoms): 11 s on 4 vCPUs (Intel Xeon).", "r²SCAN+rVV10 single point, 2 runs (9 atoms): 12 s (150 k-points, light settings) and 14 s (36 k-points, spin-polarised) on 4 vCPUs (AMD EPYC).", "r²SCAN+rVV10 single point (9 atoms, 150 k-points, spin-polarised, light settings): 8 s on 16 vCPUs (AMD EPYC).", "r²SCAN+rVV10 relaxation, 2 runs (9 atoms): 17 s (160 k-points, 9 steps) and 21 s (392 k-points, 5 steps) on 16 vCPUs (AMD EPYC).", "r²SCAN+rVV10 single point with band energies (9 atoms, 200 k-points, bands at 282 k-points): 19 s on 16 vCPUs (AMD EPYC).", "r²SCAN+rVV10 single point with density of states (9 atoms, 80 k-points, 640-point k-mesh for the density of states): 12 s on 16 vCPUs (AMD EPYC).", "r²SCAN+rVV10+SOC single point with density of states (9 atoms, 80 k-points, 640-point k-mesh for the density of states): 31 s on 16 vCPUs (AMD EPYC).", "Together these used 31 vCPU-minutes."]}}